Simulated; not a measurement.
{"formula": "RaMgPb", "space_group": "P4/nmm", "property": "relaxed structure and formation energy", "method": {"name": "r²SCAN", "program": "our DFT code", "known_error": "On alloys and other crystals with few anions or none in our tests, it missed measured formation enthalpies by 0.05 eV per atom and volumes by 1.5% on average."}, "notes": ["A learned potential took the relaxation's first steps, and DFT finished it. No distortion of lower symmetry was looked for, except any that an order of spins or orbitals brings, so the crystal may be unstable against one.", "The values with spin–orbit coupling rest on a further run, with no atom moved. All the others leave it out. In our tests on six compounds, our DFT code and VASP differed by 0.01 eV per atom on average in the coupling's effect on the formation energy.", "The hull is built from a list of measured and predicted phases of these elements, in the same method. Most of those were relaxed by a learned potential and then loosely by DFT, which in a few left the potential's cell as it was.", "Without spin–orbit coupling, which lowers free atoms of Tl, Pb, Bi and Po, the cohesive energy is too high.", "The states at the Fermi level are averaged over about 0.1 eV.", "The formation energy is relative to bcc Ra, hcp Mg and fcc Pb.", "Nearly all the compounds of Ra from which the hull is built are copies of like elements' compounds, so a missing competing phase is likelier than usual.", "Radium has no stable isotope, so this crystal is radioactive."], "values": {"formation_energy_eV_per_atom": -0.554, "energy_above_hull_meV_per_atom": 0, "cohesive_energy_eV_per_atom": 2.55, "band_gap_eV": 0.0, "states_at_fermi_level_per_eV_per_atom": 0.08, "unenhanced_sommerfeld_coefficient_mJ_per_K2_per_mol_of_atoms": 0.2, "density_g_per_cm3": 7.0, "volume_Å3_per_atom": 36.2, "magnetic_order": "none", "formation_energy_with_spin_orbit_eV_per_atom": -0.576, "band_gap_with_spin_orbit_eV": 0.0, "states_at_fermi_level_with_spin_orbit_per_eV_per_atom": 0.06, "dimensions_of_bonding": 3, "is_polar": false, "nearest_neighbours_Å": {"Mg–Pb": 3.08, "Ra–Pb": 3.73}, "neighbours": {"Ra": "5 Pb (4 at 3.73 and 1 at 3.91 Å), 4 Mg at 3.77 Å and 4 Ra at 4.59 Å [1 more Pb at 4.55 Å]", "Mg": "4 Pb at 3.08 Å, 4 Mg at 3.58 Å and 4 Ra at 3.77 Å", "Pb": "4 Mg at 3.08 Å and 5 Ra (4 at 3.73 and 1 at 3.91 Å) [1 more Ra at 4.55 Å]"}, "lowest_mixture_of_other_formulas": [{"formula": "Ra2MgPb2", "space_group": "C2/m", "share_of_atoms": 0.774, "formation_energy_eV_per_atom": -0.559, "structure_is_by_analogy": true}, {"formula": "RaMg13", "space_group": "Fm-3c", "share_of_atoms": 0.167, "formation_energy_eV_per_atom": -0.037, "structure_is_by_analogy": true}, {"formula": "RaMg2Pb2", "space_group": "P4/nmm", "share_of_atoms": 0.059, "formation_energy_eV_per_atom": -0.466, "structure_is_by_analogy": true}], "energy_above_that_mixture_meV_per_atom": -88}, "structure": {"origin_choice": 2, "cell": {"a": 5.067, "c": 8.46}, "sites": [["Ra", "2c", 0.25, 0.25, 0.3306], ["Mg", "2a", 0.75, 0.25, 0], ["Pb", "2c", 0.25, 0.25, 0.7929]], "relaxed_in": "r²SCAN", "before_relaxation": {"source": "a guess, made by putting other elements into another crystal's structure, with its cell estimated from like compounds, by learned potentials and a fit to DFT's volumes", "space_group": "P4/nmm", "origin_choice": 2, "cell": {"a": 5.091, "c": 8.514}, "sites": [["Ra", "2c", 0.25, 0.25, 0.329], ["Mg", "2a", 0.75, 0.25, 0], ["Pb", "2c", 0.25, 0.25, 0.7988]]}}, "notes_on_the_results": {"notes": ["Another structure of this formula, one built by analogy with a form of SrMgPb, in space group Pnma, lies 37 meV per atom above the crystal.", "The relaxed crystal is itself among the listed phases, one built by analogy with a form of BaMgGe.", "No moments survive from a start with parallel spins.", "It has no gap, as the valence and conduction bands overlap, by at least 0.40 eV.", "With spin–orbit coupling it has no gap, as the valence and conduction bands touch. Without it there is none, as they overlap by at least 0.40 eV."]}, "run_times": {"relaxation_and_ground_state": ["The learned potential PET-MAD, first guess at the structure, which DFT may not use (6 atoms): 11 s on 4 vCPUs (Intel Xeon).", "Our DFT code, r²SCAN single point, 3 runs (6 atoms): from 11 s (150 k-points, light settings) to 31 s (150 k-points, spin-polarised, light settings) on 4 vCPUs (Intel Xeon), summing to 69 s.", "Our DFT code, r²SCAN relaxation (6 atoms, 150 k-points, 7 steps): 81 s on 4 vCPUs (Intel Xeon).", "Our DFT code, r²SCAN relaxation (6 atoms, 392 k-points, 4 steps): 35 s on 16 vCPUs (Intel Xeon).", "Our DFT code, r²SCAN single point with band energies, 3 runs (6 atoms, 192 k-points): from 21 s (bands at 7 k-points) to 46 s (bands at 123 k-points) on 4 vCPUs (Intel Xeon), summing to 94 s.", "Our DFT code, r²SCAN single point with band energies (6 atoms, 192 k-points, bands at 335 k-points): 19 s on 16 vCPUs (Intel Xeon).", "Our DFT code, r²SCAN single point with density of states (6 atoms, 108 k-points, 864-point k-mesh for the density of states): 31 s on 4 vCPUs (Intel Xeon).", "Our DFT code, r²SCAN+SOC single point with density of states (6 atoms, 108 k-points, 864-point k-mesh for the density of states): 72 s on 16 vCPUs (Intel Xeon).", "Our DFT code, r²SCAN+SOC single point with band energies (6 atoms, 108 k-points, bands at 14 k-points): 31 s on 16 vCPUs (Intel Xeon).", "Together these used 61 vCPU-minutes."]}}